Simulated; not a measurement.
{"formula": "MgZn3Ga", "space_group": "P2_1/m", "property": "plasma frequency and Fermi velocity", "method": {"name": "r²SCAN", "program": "The DFT code and BoltzTraP2 26.3.1", "known_error": "In our tests on 28 metals, its plasma frequencies missed the measured ones by 13% in the median and were mostly too high, most of all in the magnets Fe and FeSn, at 1.7 and 2.6 times the measured."}, "notes": ["BoltzTraP2 interpolated the bands from 2537 irreducible k-points. The sums over the Fermi surface are at 300 K, without spin–orbit coupling. The plasma frequency is Drude's, unscreened. All electrons are taken to have one mean free path λ, which isn't calculated. Correlations that make electrons heavier are left out."], "caution": "The crystal's structure or ground state is in some doubt; see the notes after the results.", "structure": {"cell": {"a": 5.067, "b": 5.026, "c": 6.605, "beta": 85.38}, "sites": [["Mg", "2e", 0.143, 0.25, 0.3556], ["Zn", "2e", 0.6236, 0.25, 0.5383], ["Zn", "4f", 0.3243, 0.0017, 0.8082], ["Ga", "2e", 0.8559, 0.25, 0.8738]], "relaxed_in": "r²SCAN", "starting_structure": "a calculated one from the Alexandria database"}, "values": {"plasma_frequency_eV": 5.92, "rms_fermi_velocity_1e5_m_per_s": 9.98, "resistivity_times_mean_free_path_1e-16_ohm_m2": 15.1, "lowest_plasma_frequency_eV": 5.02, "highest_plasma_frequency_eV": 7.15, "resistivity_times_mean_free_path_along_best_axis_1e-16_ohm_m2": 10.7, "resistivity_times_mean_free_path_along_worst_axis_1e-16_ohm_m2": 19.6}, "ground_state": {"method": "r²SCAN", "program": "dft", "energy_above_hull_meV_per_atom": 70, "magnetic_order": "none"}, "notes_on_the_results": {"notes": ["The plasma frequency is 7.15 eV along [101], 5.36 at 14° from [10−1] and 5.02 along b, with a root mean square of 5.92. On their own k-mesh, these sums have 0.23 states per eV and atom at the Fermi level.", "The resistivity times λ is 10.7 × 10⁻¹⁶ Ω m² along [101], 18.7 at 14° from [10−1] and 19.6 along b, with a harmonic mean of 15.1.", "The remaining notes are on the crystal's structure and ground state.", "Started from a learned potential's guess instead, DFT relaxes the crystal into another form, with space group P2_1/m and 16.55 Å³ per atom, which is 18 meV per atom lower, and which the energy above the hull doesn't count."]}, "run_times": {"this_property": ["r²SCAN single point with band energies, 7 runs (10 atoms, 294 k-points): from 9 s (bands at 130 k-points) to 41 s (bands at 2,537 k-points) on 16 vCPUs (AMD EPYC), summing to 2.1 min.", "BoltzTraP2, band interpolation and Boltzmann transport, 4 runs (10 atoms, 6 bands): from 9 s (130 irreducible k-points) to 29 s (2,537 irreducible k-points) on 4 vCPUs (AMD EPYC), summing to 59 s.", "Together these used 38 vCPU-minutes."]}}